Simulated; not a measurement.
{"formula": "Rb4Ge(P2S6)2", "space_group": "C2/c", "property": "the band gap in the modified Becke–Johnson potential, a semilocal stand-in for a hybrid", "method": {"name": "the mBJ potential, starting from the crystal as relaxed in r²SCAN+rVV10", "program": "VASP 6.6.1", "run_in": "mBJ", "in_general": "Tran and Blaha's potential (2009) is made for gaps. It is self-consistent on the ground state's structure and magnetic order, without spin–orbit coupling. In our tests against measured gaps, it erred by 0.2 eV without bias for 29 common s–p semiconductors, where r²SCAN was 0.55 too low. mBJ averaged 0.7 too low for wide-gap insulators, 0.4 for empty d shells and 1.3 for copper(I). Open d shells can be far off. VASP gives the potential and its levels, and our own scripts find the band edges.", "caveats": ["The authors of mBJ fitted its two parameters to the measured band gaps of 23 solids, and this crystal may have been among them."]}, "values": {"band_gap_in_mBJ_in_eV": 2.93, "excess_of_the_least_direct_gap_over_the_band_gap_in_mBJ_in_eV": 0.01}, "structure": {"cell": {"a": 12.175, "b": 7.989, "c": 23.532, "beta": 100.16}, "sites": [["Rb", "8f", 0.0913, 0.0756, 0.1874], ["Rb", "8f", 0.1873, 0.4783, 0.5479], ["Ge", "4e", 0, 0.5268, 0.25], ["P", "8f", 0.0913, 0.2959, 0.8726], ["P", "8f", 0.1483, 0.4357, 0.3843], ["S", "8f", 0.0442, 0.2997, 0.4204], ["S", "8f", 0.0693, 0.3414, 0.6809], ["S", "8f", 0.0705, 0.2141, 0.9484], ["S", "8f", 0.1425, 0.3686, 0.2936], ["S", "8f", 0.1843, 0.1656, 0.8267], ["S", "8f", 0.1938, 0.0624, 0.5779]], "relaxed_in": "r²SCAN+rVV10", "starting_structure": "a measured one from the Crystallography Open Database"}, "notes_on_the_results": {"notes": ["Band gap in mBJ, by VASP, on the structure that r²SCAN+rVV10 gave: 2.93 eV, indirect, from a point near k = (0.44, 0, −0.44) to Γ. At their nearest, the two edges' k-points lie 0.24 Å⁻¹ apart. The least direct gap is 2.94 eV, at Γ. Here k is in the reciprocal axes of the conventional cell.", "The potential's strength c, which follows from the cell's mean of |∇ρ|/ρ, is 1.29. Becke and Johnson's own potential has c = 1.", "Band gap in r²SCAN+rVV10 itself, by our DFT code in the ground state: 2.44 eV, indirect, from a point near k = (0.48, 0, −0.48) to a point near k = (0, 0.08, 0)."]}, "run_times": {"this_calculation": ["VASP, mBJ ground state and band-edge search (42 atoms, 12 k-points): 25 min on 16 vCPUs (AMD EPYC)."]}}